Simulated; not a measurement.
{"material": "amorphous SiO₂/largely crystalline HfO₂ with an oxide layer of 75% P and 25% Ta", "family": "dipole layers between amorphous silica and largely crystalline hafnia", "design": {"dopant": "Ta", "codopant": "P", "share": 75}, "added_cations_1e14_per_cm2": {"P": 5.44, "Ta": 1.81}, "method": "Learned potentials made this structure. NEP89 quenched the two films, and PET-MAD relaxed them, and then, with every mass set to 25 u, melted the middle of the stack at 5000 K, held it at 3200 K for 4.5 ps, cooled it to 1400 K in 9 ps and then to 100 K, and relaxed it. r²SCAN at 500 eV (PAW, Γ point, dipole correction) then relaxed it for up to 12 steps, towards 0.12 eV/Å. Atoms tagged 0 stayed where the potentials put them, and those tagged 2 moved as one body. The undoped stacks' and crystalline oxides' values were calculated beforehand in the DFT code, with the same PAW files. A threshold shift is the vacuum step of a blank, which is the same stack with a layer of HfO₂, less this stack's. In trials with P alone, no chain of bonds joined the silica to the hafnia in 3 of 16 cells. The shift of such a cell is that of two separate faces with the oxide between them, and not of a bonded gate stack.", "check_against_measurements": "This method missed its check: for six elements, differences between mean shifts were 0.32 V off, where 0.25 was allowed and predicting no change gives 0.44. That supports a large change's direction, and not its size. The other quantities are unchecked.", "limits": "There is no silicon channel, gate metal or fixed charge, and the layer was put at the interface by hand. The potentials have no explicit long-range electrostatics. PET-MAD's energies favour large dipoles more than r²SCAN's do, so it probably exaggerates differences between layers. The slab's free faces can set its gap. The melt's height is fixed by an assumed volume for each oxide, which the added thickness mostly repeats.", "note": "This is one small glass. Its step scatters from glass to glass by 0.6 to 1.2 V, depending on the layer, so only the mean of many is a prediction. A state's shares are as the DFT code divides it among the atoms, and another division would give other shares.", "zero_of_the_shifts": "The blank only adds HfO₂ to HfO₂, which should shift nothing, yet its vacuum step lies 0.26 ± 0.05 V from that of the stack with no layer, for an unknown cause. So the zero of these shifts is unsure by about that much, and those from the blank were mostly more negative than the measured ones.", "r2SCAN": {"vacuum_step_hafnia_less_silica_eV": -0.547, "slab_gap_eV": 3.57, "highest_filled_state_shares": {"O": 0.96, "Si": 0.0, "Hf": 0.04, "Ta": 0.0, "P": 0.0}, "lowest_empty_state_shares": {"O": 0.36, "Si": 0.0, "Hf": 0.13, "Ta": 0.51, "P": 0.0}, "threshold_shift_V": -1.113, "largest_force_left_eV_per_angstrom": 0.051, "dopants": {"P": {"effective_coordination_number": 3.87, "oxygen_bond_angstrom": 1.535, "share_of_its_oxygens_on_Si": 0.18, "share_of_its_oxygens_on_Hf": 0.5}, "Ta": {"effective_coordination_number": 5.14, "oxygen_bond_angstrom": 1.938, "share_of_its_oxygens_on_Si": 0.0, "share_of_its_oxygens_on_Hf": 0.6}}, "Si_O_Si_bridges": 45, "oxygens_on_one_Si": 6, "O_O_bonds": 0}, "structure_from_the_learned_potentials": {"cell_angstrom": [10.5, 10.5, 30.0], "elements": "O O O O O O Si O O O O Si O Si O O O O O O Si Si O O O Si O O Si Si O O Si O O O Si Si O O O Si O Si O Si O O O O O Si Si Si O O Si Si O Si O Si O Si O O O Si O O O Si O Hf Hf O O Hf O Hf Hf O O Hf O O Hf O O O O O Hf Hf Hf O O O O O O Hf O Hf O O O Hf O Hf O Hf Hf Hf O O Hf O O O O O O Hf O O O O O O O O Hf O O O Hf Hf O O Hf Hf O O O O O O O O O O O Ta O O O O O O Ta O O P P P O P P O P O", "tags": "0111001010010010101010111001010000101100101101000110011100100100110111011222112211222222211111112221222212221112211111212111122211211221212221111111111111111111111111111111", "positions_angstrom": [[5.513, 0.102, 5.416], [9.617, 0.616, 9.622], [0.342, 6.142, 12.585], [6.703, 7.157, 9.978], [1.048, 9.253, 6.18], [4.401, 6.578, 8.304], [4.318, 3.709, 9.519], [0.268, 1.223, 5.375], [5.742, 1.267, 12.43], [9.171, 1.807, 7.361], [7.974, 6.078, 5.247], [4.848, 2.581, 12.244], [6.774, 4.021, 6.225], [9.333, 6.546, 7.989], [8.104, 0.554, 11.804], [2.059, 8.61, 8.494], [8.791, 8.876, 10.585], [5.366, 3.629, 8.307], [9.282, 6.564, 9.584], [2.837, 3.448, 8.867], [5.307, 7.59, 9.224], [8.251, 4.642, 6.026], [4.474, 5.088, 10.376], [5.332, 6.7, 12.297], [5.306, 4.088, 12.613], [6.03, 10.327, 8.43], [4.247, 4.987, 6.262], [6.285, 0.224, 9.969], [10.263, 1.562, 8.514], [2.587, 8.459, 10.023], [8.074, 7.434, 7.434], [4.642, 2.486, 6.008], [9.298, 1.867, 5.741], [9.106, 3.44, 5.304], [0.125, 10.461, 11.911], [2.879, 0.58, 5.915], [6.558, 0.148, 11.578], [1.634, 5.908, 11.632], [4.71, 0.629, 7.89], [7.489, 8.835, 5.32], [2.328, 0.399, 13.184], [4.408, 0.924, 6.3], [1.777, 7.256, 10.745], [1.635, 0.468, 11.664], [7.22, 0.104, 7.377], [4.52, 5.382, 11.99], [5.75, 8.758, 8.193], [9.016, 5.047, 7.415], [2.831, 7.26, 6.359], [1.749, 1.95, 10.998], [2.376, 9.887, 10.751], [1.318, 0.357, 6.296], [1.547, 7.996, 7.086], [1.587, 3.225, 9.947], [2.982, 5.587, 12.459], [1.346, 4.597, 10.743], [7.268, 7.373, 6.001], [4.265, 6.544, 6.683], [6.268, 9.138, 12.045], [5.257, 3.793, 6.694], [1.049, 0.831, 7.833], [5.705, 8.028, 13.112], [5.643, 7.14, 6.04], [7.098, 10.354, 5.765], [4.47, 2.559, 10.669], [4.178, 8.192, 10.219], [0.276, 7.023, 7.369], [9.299, 10.355, 10.993], [4.608, 8.721, 14.054], [0.237, 2.965, 9.127], [8.124, 0.929, 5.103], [8.231, 7.365, 10.525], [2.236, 4.808, 21.1], [0.414, 1.937, 24.466], [0.415, 7.192, 24.464], [5.668, 3.09, 24.888], [4.039, 6.604, 17.173], [5.854, 9.029, 15.645], [9.169, 8.341, 24.889], [9.166, 9.777, 23.36], [7.855, 6.201, 20.755], [0.118, 9.499, 18.918], [2.16, 8.339, 24.89], [7.414, 7.193, 24.469], [7.414, 0.688, 22.88], [3.914, 0.687, 22.878], [2.165, 4.526, 23.368], [5.665, 8.341, 24.897], [9.165, 5.899, 24.838], [3.204, 10.201, 18.887], [4.869, 1.634, 19.268], [2.435, 2.061, 20.446], [4.222, 0.798, 17.509], [3.272, 8.173, 18.354], [5.824, 3.457, 19.483], [2.596, 5.472, 15.332], [7.418, 3.414, 23.073], [3.915, 5.939, 22.882], [0.418, 5.93, 22.885], [7.502, 4.898, 19.234], [0.416, 3.404, 23.075], [3.914, 7.19, 24.469], [5.662, 0.65, 24.834], [2.164, 9.775, 23.359], [8.017, 10.424, 18.817], [0.415, 8.654, 23.066], [2.168, 5.897, 24.839], [5.666, 4.53, 23.363], [3.866, 0.818, 15.267], [3.624, 0.523, 20.722], [9.549, 6.559, 17.071], [5.664, 9.778, 23.365], [9.169, 4.528, 23.367], [7.351, 9.804, 20.56], [4.323, 7.443, 19.826], [9.679, 6.964, 20.162], [2.075, 3.668, 19.43], [5.49, 10.141, 21.198], [2.163, 3.086, 24.896], [9.006, 4.442, 21.236], [3.915, 3.413, 23.078], [0.134, 4.425, 19.214], [1.766, 7.361, 17.025], [3.965, 5.816, 20.79], [7.253, 2.471, 15.516], [9.164, 0.647, 24.833], [3.916, 8.661, 23.08], [0.414, 0.68, 22.881], [6.791, 7.634, 14.253], [5.737, 4.849, 21.164], [7.414, 5.94, 22.885], [4.358, 9.314, 16.977], [0.438, 8.625, 20.726], [9.165, 3.089, 24.893], [5.663, 5.899, 24.837], [4.009, 4.358, 19.333], [7.415, 1.944, 24.462], [0.345, 6.33, 18.454], [7.414, 8.661, 23.078], [2.164, 0.645, 24.831], [3.914, 1.94, 24.464], [8.226, 6.735, 15.633], [2.122, 9.696, 21.255], [2.049, 5.174, 17.837], [8.869, 5.334, 14.011], [7.161, 8.045, 16.681], [10.014, 1.842, 19.301], [6.227, 0.586, 16.863], [8.423, 3.226, 17.581], [0.458, 3.267, 16.72], [7.255, 4.944, 16.056], [8.452, 6.701, 11.989], [8.742, 0.646, 16.4], [8.904, 3.472, 19.604], [7.436, 2.404, 20.149], [9.51, 7.651, 14.13], [9.218, 9.605, 21.274], [5.925, 3.354, 17.435], [1.687, 7.466, 19.605], [7.026, 0.038, 14.679], [9.709, 0.407, 18.167], [3.607, 2.445, 13.331], [2.694, 2.251, 17.364], [2.951, 1.372, 14.219], [7.356, 0.924, 15.855], [1.353, 2.137, 16.528], [1.755, 2.061, 14.951], [2.68, 6.068, 16.659], [7.247, 3.598, 16.687], [7.054, 7.911, 20.324], [9.447, 6.454, 13.193], [0.8, 0.74, 16.888]]}, "structure_after_r2SCAN": {"cell_angstrom": [10.5, 10.5, 30.0], "elements": "O O O O O O Si O O O O Si O Si O O O O O O Si Si O O O Si O O Si Si O O Si O O O Si Si O O O Si O Si O Si O O O O O Si Si Si O O Si Si O Si O Si O Si O O O Si O O O Si O Hf Hf O O Hf O Hf Hf O O Hf O O Hf O O O O O Hf Hf Hf O O O O O O Hf O Hf O O O Hf O Hf O Hf Hf Hf O O Hf O O O O O O Hf O O O O O O O O Hf O O O Hf Hf O O Hf Hf O O O O O O O O O O O Ta O O O O O O Ta O O P P P O P P O P O", "tags": "0111001010010010101010111001010000101100101101000110011100100100110111011222112211222222211111112221222212221112211111212111122211211221212221111111111111111111111111111111", "positions_angstrom": [[5.513, 0.102, 5.416], [9.594, 0.63, 9.617], [0.307, 6.137, 12.587], [6.685, 7.143, 9.978], [1.048, 9.253, 6.18], [4.401, 6.578, 8.304], [4.312, 3.716, 9.517], [0.268, 1.223, 5.375], [5.706, 1.295, 12.426], [9.171, 1.807, 7.361], [7.974, 6.078, 5.247], [4.809, 2.602, 12.244], [6.774, 4.021, 6.225], [9.333, 6.546, 7.989], [8.072, 0.55, 11.802], [2.059, 8.61, 8.494], [8.745, 8.884, 10.544], [5.366, 3.629, 8.307], [9.271, 6.56, 9.581], [2.837, 3.448, 8.867], [5.298, 7.594, 9.226], [8.251, 4.642, 6.026], [4.458, 5.094, 10.377], [5.289, 6.725, 12.291], [5.278, 4.103, 12.618], [6.03, 10.327, 8.43], [4.247, 4.987, 6.262], [6.276, 0.251, 9.959], [10.263, 1.562, 8.514], [2.569, 8.453, 10.03], [8.074, 7.434, 7.434], [4.642, 2.486, 6.008], [9.298, 1.867, 5.741], [9.106, 3.44, 5.304], [0.089, 10.435, 11.886], [2.879, 0.58, 5.915], [6.519, 0.174, 11.574], [1.604, 5.904, 11.641], [4.71, 0.629, 7.89], [7.489, 8.835, 5.32], [2.245, 0.441, 13.181], [4.408, 0.924, 6.3], [1.757, 7.244, 10.739], [1.591, 0.461, 11.649], [7.22, 0.104, 7.377], [4.492, 5.396, 11.99], [5.75, 8.758, 8.193], [9.016, 5.047, 7.415], [2.831, 7.26, 6.359], [1.717, 1.935, 10.971], [2.359, 9.877, 10.764], [1.318, 0.357, 6.296], [1.547, 7.996, 7.086], [1.578, 3.225, 9.937], [2.956, 5.591, 12.464], [1.341, 4.588, 10.748], [7.268, 7.373, 6.001], [4.265, 6.544, 6.683], [6.185, 9.171, 12.019], [5.257, 3.793, 6.694], [1.049, 0.831, 7.833], [5.62, 8.075, 13.093], [5.643, 7.14, 6.04], [7.098, 10.354, 5.765], [4.455, 2.57, 10.666], [4.161, 8.194, 10.211], [0.276, 7.023, 7.369], [9.259, 10.354, 10.977], [4.504, 8.751, 14.024], [0.233, 2.976, 9.105], [8.124, 0.929, 5.103], [8.214, 7.362, 10.518], [1.998, 4.991, 21.054], [0.179, 2.168, 24.422], [0.179, 7.423, 24.421], [5.432, 3.321, 24.844], [3.835, 6.718, 17.132], [5.714, 9.103, 15.636], [8.933, 8.572, 24.845], [8.93, 10.008, 23.317], [7.589, 6.384, 20.688], [-0.09, 9.672, 18.888], [1.924, 8.57, 24.847], [7.179, 7.424, 24.426], [7.178, 0.918, 22.836], [3.678, 0.918, 22.834], [1.929, 4.757, 23.324], [5.43, 8.572, 24.853], [8.93, 6.13, 24.794], [3.016, 10.334, 18.837], [4.689, 1.771, 19.228], [2.245, 2.22, 20.392], [4.067, 0.911, 17.486], [3.071, 8.311, 18.306], [5.607, 3.612, 19.433], [2.374, 5.58, 15.312], [7.182, 3.645, 23.029], [3.679, 6.17, 22.839], [0.182, 6.161, 22.841], [7.28, 5.052, 19.162], [0.181, 3.635, 23.032], [3.678, 7.42, 24.425], [5.426, 0.88, 24.791], [1.928, 10.005, 23.316], [7.833, 10.644, 18.796], [0.179, 8.885, 23.022], [1.932, 6.128, 24.795], [5.431, 4.761, 23.32], [3.75, 0.887, 15.249], [3.402, 0.669, 20.678], [9.359, 6.658, 17.053], [5.429, 10.009, 23.321], [8.933, 4.759, 23.323], [7.136, 10.02, 20.529], [4.12, 7.591, 19.779], [9.445, 7.148, 20.116], [1.844, 3.829, 19.41], [5.267, 10.319, 21.166], [1.927, 3.317, 24.852], [8.764, 4.654, 21.19], [3.68, 3.643, 23.035], [-0.091, 4.603, 19.186], [1.564, 7.486, 16.989], [3.743, 5.979, 20.752], [7.073, 2.557, 15.472], [8.928, 0.878, 24.789], [3.68, 8.892, 23.036], [0.178, 0.911, 22.837], [6.724, 7.719, 14.214], [5.541, 5.064, 21.108], [7.178, 6.171, 22.841], [4.23, 9.412, 16.969], [0.203, 8.797, 20.707], [8.93, 3.32, 24.849], [5.427, 6.13, 24.794], [3.793, 4.494, 19.322], [7.18, 2.174, 24.418], [0.146, 6.498, 18.451], [7.178, 8.892, 23.034], [1.928, 0.876, 24.788], [3.678, 2.17, 24.42], [8.082, 6.801, 15.594], [1.892, 9.88, 21.214], [1.844, 5.311, 17.821], [8.815, 5.33, 13.998], [6.995, 8.093, 16.662], [9.834, 2.037, 19.29], [6.075, 0.668, 16.822], [8.238, 3.334, 17.543], [0.322, 3.382, 16.662], [7.086, 5.027, 15.983], [8.438, 6.718, 11.982], [8.595, 0.766, 16.356], [8.685, 3.65, 19.578], [7.22, 2.576, 20.124], [9.464, 7.655, 14.126], [8.997, 9.805, 21.234], [5.743, 3.46, 17.386], [1.477, 7.653, 19.584], [6.896, 0.111, 14.649], [9.532, 0.6, 18.148], [3.535, 2.483, 13.293], [2.562, 2.366, 17.299], [2.842, 1.443, 14.198], [7.203, 1.01, 15.82], [1.218, 2.248, 16.483], [1.646, 2.155, 14.897], [2.47, 6.188, 16.632], [7.067, 3.689, 16.637], [6.855, 8.125, 20.27], [9.411, 6.451, 13.202], [0.654, 0.867, 16.855]]}, "run_times": ["melt and quench of 2 cells with the learned potential PET-MAD, 64 runs (172 atoms): 2,113 to 5,304 s each on 4 vCPUs (AMD EPYC, Intel Xeon).", "r²SCAN relaxation, 128 runs (172 atoms): 117 to 1,075 s each on 16 vCPUs (AMD EPYC, Intel Xeon).", "HSE06 single point, 4 runs (172 atoms): 440 to 732 s each on 16 vCPUs (AMD EPYC, Intel Xeon)."]}